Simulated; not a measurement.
{"formula": "Ta7Nb", "space_group": "I4/mmm", "property": "orbital make-up of the electronic states", "method": {"name": "r²SCAN, with Löwdin's projections of the states", "program": "our DFT code", "known_error": "In our tests on 61 crystals, our DFT code and VASP agreed within 0.05 eV on a centre and 1 point on a share nine times in ten, but another choice of orbitals often changes a share by 10 to 60% of itself, and typically moves a centre by 0.1 eV, or by 0.3 for an early metal's d and 0.7 for a metal's p."}, "notes": ["Our DFT code projects the states on free atoms' orbitals, made orthogonal by Löwdin's method, and our own script averages over energy, so counts and shares are approximate.", "A shell's centre is the mean energy of the middle 80% of its filled states, over all its element's atoms, and its marks are the means around their 10% and 90% points. Its count includes its share of the bonds, so a formally empty shell has one too.", "Energies are from the Fermi level, and states are counted down to −17 eV. A shell may have gaps between its marks, so its centre is a mean and needn't be a level. Weight in a distant band can pull a mark far out, and the centre too.", "Densities of states are of both spins, and are converged to about 5%, except beside narrow peaks and in dips. Those at the Fermi level are averaged over about 0.1 eV, so beside a steep edge they take in its tail.", "The rest of the states lies in shells that aren't named, such as most elements' outer s, or in no orbital, as between the atoms. Most metals' empty p shells aren't projected on, so their neighbours' counts and shares take in part of that weight.", "These states are calculated without spin–orbit coupling, which would split Ta 5d."], "structure": {"cell": {"a": 4.674, "c": 13.217}, "sites": [["Ta", "2a", 0, 0, 0], ["Ta", "4e", 0, 0, 0.2485], ["Ta", "8g", 0, 0.5, 0.1247], ["Nb", "2b", 0, 0, 0.5]], "relaxed_in": "r²SCAN", "starting_structure": "a calculated one from the Alexandria database"}, "values": {"filled_shells": {"Ta 5d": {"electrons_per_atom": 4.0, "centre_eV": -1.7, "lower_mark_eV": -3.7, "upper_mark_eV": -0.3}, "Nb 4d": {"electrons_per_atom": 4.3, "centre_eV": -1.69, "lower_mark_eV": -3.8, "upper_mark_eV": -0.3}}, "states_at_the_fermi_level_per_eV_per_atom": 1.26, "mean_states_per_eV_per_atom_in_ranges_from_the_fermi_level": {"−1.5 to 0 eV": 1.56, "−0.3 to 0 eV": 1.59, "0 to 0.3 eV": 1.09, "0 to 1.5 eV": 0.6}, "shares_at_the_fermi_level_percent": {"Ta 5d": 74, "Nb 4d": 11, "the rest": 15}, "states_at_the_fermi_level_per_eV_per_atom_of_its_element": {"Ta 5d": 1.06, "Nb 4d": 1.07}}, "ground_state": {"method": "r²SCAN", "program": "our DFT code", "energy_above_hull_meV_per_atom": 9, "magnetic_order": "none"}, "notes_on_the_results": {"notes": ["Within 1.5 eV of the Fermi level the density of states, per eV and atom and averaged over about 0.1 eV, is highest (2.16) at −1.45 eV. It stays above half of that from −1.68 to +0.18 eV, which reaches beyond those 1.5 eV. Within 1.5 eV of the Fermi level it is lowest (0.25) at +1.40 eV."]}, "run_times": {"this_property": ["Our DFT code, r²SCAN single point with density of states (8 atoms, 8×8×8 k-mesh, 15×15×15 k-mesh for the density of states): 16 s on 16 vCPUs (AMD EPYC)."]}}